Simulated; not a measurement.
{"formula": "Nb5Bi", "space_group": "Cmmm", "property": "relaxed structure and formation energy", "method": {"name": "r²SCAN", "program": "dft", "known_error": "On alloys and other crystals with few anions or none in our tests, it missed measured formation enthalpies by 0.05 eV per atom and volumes by 1.5% on average. Its competing phases and elements may have used any of our builds. Put on one zero, their energies agreed within 0.13 meV per atom in nine of ten, but about one magnetic run in fifty ended in another state."}, "notes": ["A learned potential took the relaxation's first steps, and DFT finished it. No distortion of lower symmetry was looked for, except any that an order of spins or orbitals brings, so the crystal may be unstable against one.", "The values with spin–orbit coupling rest on a further run, with no atom moved. All the others leave it out. In our tests on four compounds of Pb, formation energies lay 0.12 eV per atom below measured enthalpies on average without the coupling, and 0.03 below with it.", "The hull is built from a list of measured and predicted phases of these elements, in the same method. Most of those were relaxed by a learned potential and then loosely by DFT, which in a few left the potential's cell as it was.", "In our tests the cohesive energies of 22 transition metals missed by 0.4 eV per atom on average, and a compound carries its elements' errors in proportion.", "Without spin–orbit coupling, which lowers free atoms of Tl, Pb, Bi and Po, the cohesive energy is too high.", "The states at the Fermi level are averaged over about 0.1 eV.", "A label such as Nb1 counts that element's sites, in the structure's order.", "The formation energy is relative to bcc Nb and rhombohedral Bi.", "Our list of phases has no other structure of this formula, so none was compared."], "values": {"formation_energy_eV_per_atom": 0.024, "energy_above_hull_meV_per_atom": 55, "cohesive_energy_eV_per_atom": 5.72, "band_gap_eV": 0.0, "states_at_fermi_level_per_eV_per_atom": 0.76, "unenhanced_sommerfeld_coefficient_mJ_per_K2_per_mol_of_atoms": 1.79, "density_g_per_cm3": 9.8, "volume_Å3_per_atom": 19.02, "magnetic_order": "none", "formation_energy_with_spin_orbit_eV_per_atom": 0.046, "band_gap_with_spin_orbit_eV": 0.0, "states_at_fermi_level_with_spin_orbit_per_eV_per_atom": 0.76, "dimensions_of_bonding": 3, "is_polar": false, "nearest_neighbours_Å": {"Nb–Nb": 2.85, "Nb–Bi": 2.92}, "neighbours": {"Nb1": "10 Nb (4 at 2.87, 4 at 3.37 and 2 at 3.54 Å) and 4 Bi at 2.92 Å", "Nb2": "12 Nb at 2.85 to 3.54 Å and 2 Bi at 3.01 Å", "Nb3": "12 Nb (8 at 2.85 to 2.93 and 4 at 3.35 to 3.54 Å) and 2 Bi at 3.24 Å", "Bi": "12 Nb (4 at 2.92, 4 at 3.01 and 4 at 3.24 Å)"}, "shortest_distances_of_other_pairs_Å": {"Bi–Bi": 3.54}, "lowest_mixture_of_other_formulas": [{"formula": "Nb3Bi", "space_group": "Pm-3n", "share_of_atoms": 0.667, "formation_energy_eV_per_atom": -0.047, "structure_is_from": "the Materials Project"}, {"formula": "Nb", "share_of_atoms": 0.333}], "energy_above_that_mixture_meV_per_atom": 55}, "structure": {"cell": {"a": 4.649, "b": 13.854, "c": 3.543}, "sites": [["Nb", "2a", 0, 0, 0], ["Nb", "4i", 0, 0.3242, 0], ["Nb", "4j", 0, 0.1631, 0.5], ["Bi", "2c", 0.5, 0, 0.5]], "relaxed_in": "r²SCAN", "before_relaxation": {"source": "a calculated one from the Alexandria database", "space_group": "Cmmm", "cell": {"a": 4.682, "b": 13.965, "c": 3.528}, "sites": [["Nb", "2a", 0, 0, 0], ["Nb", "4i", 0, 0.3235, 0], ["Nb", "4j", 0, 0.1637, 0.5], ["Bi", "2c", 0.5, 0, 0.5]]}}, "notes_on_the_results": {"notes": ["The relaxed crystal is itself among the listed phases, one from Alexandria.", "No lower state came from starting with parallel or opposed spins."]}, "run_times": {"relaxation_and_ground_state": ["The learned potential PET-MAD, first guess at the structure, which DFT may not use (6 atoms): 10 s on 4 vCPUs (Intel Xeon).", "r²SCAN single point, 13 runs: from 4 s (6 atoms, 270 k-points, light settings) to 36 s (12 atoms, 144 k-points, spin-polarised, light settings) on 4 vCPUs, summing to 3.3 min.", "r²SCAN relaxation, 2 runs (6 atoms): 12 s (320 k-points, 7 steps) and 34 s (756 k-points, 5 steps) on 4 vCPUs (Intel Xeon).", "r²SCAN single point with band energies (6 atoms, 384 k-points, bands at 334 k-points): 22 s on 4 vCPUs (Intel Xeon Platinum 8488C).", "r²SCAN single point with density of states (6 atoms, 192 k-points, 1,536-point k-mesh for the density of states): 6 s on 4 vCPUs (Intel Xeon 6975P-C).", "r²SCAN+SOC single point with density of states (6 atoms, 192 k-points, 1,536-point k-mesh for the density of states): 2.6 min on 4 vCPUs (AMD EPYC 7R43).", "Together these used 29 vCPU-minutes."]}}